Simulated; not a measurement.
{"series": "Guests at the coincidence interface of W(001) with TiN(001)", "what_changes": "the guest", "about": "These values are gathered from the members' own records, and the series may have further members that aren't given here. A pair of members is compared in the methods that have both. The methods disagree on it if two put it in opposite orders, each by more than any stated margin, and it's otherwise too close to tell if one is within that margin. Signs are counted likewise. A percentage is null where the mean size is within the margin. Agreement between methods doesn't show that they're right.", "quantities": [{"quantity": "segregation energy, in eV: the guest's lowest form at the interface less its lowest in the bulk, so negative where it's bound", "methods_and_checks": ["r²SCAN relaxations, from a learned potential's search, with the other methods as single points on those structures, scaled to their own lattices. They're at 0 K, with one guest in a small periodic cell. In our tests on 6 cases at interfaces, twice the area moved the lowest segregation energy by 0.04 eV on average (8% of the mean size, and at most 0.11 eV), and the change in the work of separation by 0.07 eV on average (8% of the mean size, and at most 0.18 eV). Harder searches on other potentials found a form over 0.05 eV lower, in the bulk or at the interface, in none of 20 random cases, and on the faces in 4 of 20. None of those tests had a compound wire or SiO2. Too few measurements could be compared to pass or fail our segregation energies at interfaces. Against the only one, a loosely measured enthalpy at Al's interface with Al₂O₃, r²SCAN bound the guest too weakly, by 57% of the measured size."], "members": [{"member": "H", "r²SCAN": -1.22, "PBEsol": -1.18, "RPBE": -1.14}, {"member": "B", "r²SCAN": -4.18, "PBEsol": -4.18, "RPBE": -3.8}, {"member": "C", "r²SCAN": -2.7, "PBEsol": -2.55, "RPBE": -2.45}, {"member": "N", "r²SCAN": -3.39, "PBEsol": -3.27, "RPBE": -3.15}, {"member": "O", "r²SCAN": -3.96, "PBEsol": -3.72, "RPBE": -3.64}, {"member": "F", "note": "In RPBE, at the interface, there's no value. Another form or spin state lies over 0.05 eV below r²SCAN's lowest there, in that method.", "r²SCAN": -5.17, "PBEsol": -4.89}, {"member": "Mg", "r²SCAN": -1.32, "PBEsol": -1.27, "RPBE": -1.29}, {"member": "Al", "r²SCAN": -1.0, "PBEsol": -0.91, "RPBE": -1.0}, {"member": "Si", "r²SCAN": -1.9, "PBEsol": -1.75, "RPBE": -1.7}, {"member": "P", "note": "In PBEsol, at the interface, there's no value. Another form or spin state lies over 0.05 eV below r²SCAN's lowest there, in that method.", "r²SCAN": -3.31, "RPBE": -2.95}, {"member": "S", "r²SCAN": -4.03, "PBEsol": -3.36, "RPBE": -3.48}, {"member": "Cl", "r²SCAN": -4.16, "PBEsol": -3.72, "RPBE": -3.65}, {"member": "Ti", "r²SCAN": -0.34, "PBEsol": -0.29, "RPBE": -0.31}, {"member": "Cu", "r²SCAN": -2.46, "PBEsol": -2.36, "RPBE": -2.13}, {"member": "Zn", "r²SCAN": -1.86, "PBEsol": -1.81, "RPBE": -1.6}, {"member": "Mo", "r²SCAN": -0.41, "PBEsol": -0.36, "RPBE": -0.37}, {"member": "Ru", "note": "In PBEsol, at the interface, there's no value. Another form or spin state lies over 0.05 eV below r²SCAN's lowest there, in that method.", "r²SCAN": -1.84, "RPBE": -1.67}, {"member": "Sn", "r²SCAN": -1.83, "PBEsol": -1.72, "RPBE": -1.8}, {"member": "Ta", "r²SCAN": -0.11, "PBEsol": -0.14, "RPBE": -0.1}, {"member": "Re", "r²SCAN": -0.5, "PBEsol": -0.44, "RPBE": -0.47}], "agreement": {"margin": 0.05, "all methods": {"on_each_member's_sign": {"agree": 20, "disagree": 0}, "on_each_pair's_order": {"agree": 179, "disagree": 4, "too_close_to_tell": 5}}, "RPBE against r²SCAN": {"on_each_member's_sign": {"agree": 19, "disagree": 0}, "on_each_pair's_order": {"agree": 162, "disagree": 2, "too_close_to_tell": 7}, "mean_difference": 0.201, "mean_absolute_difference_as_percent_of_the_mean_size": 9.4, "mean_absolute_difference_in_changes_between_members_as_percent_of_their_mean_size": 12.3}, "PBEsol against r²SCAN": {"on_each_member's_sign": {"agree": 18, "disagree": 0}, "on_each_pair's_order": {"agree": 147, "disagree": 1, "too_close_to_tell": 5}, "mean_difference": 0.146, "mean_absolute_difference_as_percent_of_the_mean_size": 6.6, "mean_absolute_difference_in_changes_between_members_as_percent_of_their_mean_size": 9.2}}}, {"quantity": "change in the ideal work of separation, in eV for each guest, when the interface is parted into two free faces, with the guest on the face of the wire", "methods_and_checks": ["r²SCAN relaxations, from a learned potential's search, with the other methods as single points on those structures, scaled to their own lattices. They're at 0 K, with one guest in a small periodic cell. In our tests on 6 cases at interfaces, twice the area moved the lowest segregation energy by 0.04 eV on average (8% of the mean size, and at most 0.11 eV), and the change in the work of separation by 0.07 eV on average (8% of the mean size, and at most 0.18 eV). Harder searches on other potentials found a form over 0.05 eV lower, in the bulk or at the interface, in none of 20 random cases, and on the faces in 4 of 20. None of those tests had a compound wire or SiO2. This sort missed its lab check, of the sign of a guest's effect on adhesion. With the guest in the lowest form that counted on either face, r²SCAN (in some cases r²SCAN+rVV10) had the right sign in 12 of 13 cases where it lowers a measured adhesion, and in 6 of 11 where it raises one (3 of 11 before we found values on oxides' faces unsound, and stopped counting them). With the guest kept on the wire's face those were 9 of 13 and 9 of 11. Most of the measurements are loose, and a bare face can be far more reactive than a real one."], "members": [{"member": "H", "r²SCAN": -0.74, "PBEsol": -0.63, "RPBE": -0.72}, {"member": "B", "r²SCAN": 0.0, "PBEsol": 0.21, "RPBE": 0.03}, {"member": "C", "r²SCAN": -1.16, "PBEsol": -1.09, "RPBE": -1.05}, {"member": "N", "r²SCAN": -0.77, "PBEsol": -0.63, "RPBE": -0.77}, {"member": "O", "r²SCAN": -1.45, "PBEsol": -1.4, "RPBE": -1.68}, {"member": "F", "note": "In RPBE, at the interface, there's no value. Another form or spin state lies over 0.05 eV below r²SCAN's lowest there, in that method.", "r²SCAN": -2.04, "PBEsol": -1.99}, {"member": "Mg", "r²SCAN": -1.93, "PBEsol": -1.88, "RPBE": -1.66}, {"member": "Al", "r²SCAN": -1.29, "PBEsol": -1.25, "RPBE": -1.05}, {"member": "Si", "r²SCAN": -0.99, "PBEsol": -0.83, "RPBE": -0.95}, {"member": "P", "note": "In PBEsol, at the interface, there's no value. Another form or spin state lies over 0.05 eV below r²SCAN's lowest there, in that method.", "r²SCAN": -1.71, "RPBE": -1.63}, {"member": "S", "r²SCAN": -2.78, "PBEsol": -2.6, "RPBE": -2.72}, {"member": "Cl", "note": "A form on the faces that relaxed about 0.4 eV lower isn't counted, since in it the guest and another defect lie apart.", "r²SCAN": -3.83, "PBEsol": -3.38, "RPBE": -3.85}, {"member": "Ti", "r²SCAN": -0.64, "PBEsol": -0.57, "RPBE": -0.51}, {"member": "Cu", "r²SCAN": -0.15, "PBEsol": -0.09, "RPBE": -0.31}, {"member": "Zn", "r²SCAN": -0.95, "PBEsol": -0.85, "RPBE": -1.05}, {"member": "Mo", "r²SCAN": -0.38, "PBEsol": -0.3, "RPBE": -0.29}, {"member": "Ru", "note": "In PBEsol, at the interface, there's no value. Another form or spin state lies over 0.05 eV below r²SCAN's lowest there, in that method.", "r²SCAN": -0.12, "RPBE": -0.15}, {"member": "Sn", "r²SCAN": -2.46, "PBEsol": -2.37, "RPBE": -2.28}, {"member": "Ta", "r²SCAN": -0.5, "PBEsol": -0.38, "RPBE": -0.38}], "agreement": {"margin": 0.05, "all methods": {"on_each_member's_sign": {"agree": 18, "disagree": 0, "too_close_to_tell": 1}, "on_each_pair's_order": {"agree": 159, "disagree": 0, "too_close_to_tell": 10}}, "RPBE against r²SCAN": {"on_each_member's_sign": {"agree": 17, "disagree": 0, "too_close_to_tell": 1}, "on_each_pair's_order": {"agree": 143, "disagree": 0, "too_close_to_tell": 10}, "mean_difference": 0.0461, "mean_absolute_difference_as_percent_of_the_mean_size": 8.7, "mean_absolute_difference_in_changes_between_members_as_percent_of_their_mean_size": 13.0}, "PBEsol against r²SCAN": {"on_each_member's_sign": {"agree": 16, "disagree": 0, "too_close_to_tell": 1}, "on_each_pair's_order": {"agree": 134, "disagree": 0, "too_close_to_tell": 2}, "mean_difference": 0.119, "mean_absolute_difference_as_percent_of_the_mean_size": 9.2, "mean_absolute_difference_in_changes_between_members_as_percent_of_their_mean_size": 8.1}}}, {"quantity": "change in the ideal work of separation, in eV for each guest, when the interface is parted into two free faces, with the guest on the face of the other material", "methods_and_checks": ["r²SCAN relaxations, from a learned potential's search, with the other methods as single points on those structures, scaled to their own lattices. They're at 0 K, with one guest in a small periodic cell. In our tests on 6 cases at interfaces, twice the area moved the lowest segregation energy by 0.04 eV on average (8% of the mean size, and at most 0.11 eV), and the change in the work of separation by 0.07 eV on average (8% of the mean size, and at most 0.18 eV). Harder searches on other potentials found a form over 0.05 eV lower, in the bulk or at the interface, in none of 20 random cases, and on the faces in 4 of 20. None of those tests had a compound wire or SiO2. This sort missed its lab check, of the sign of a guest's effect on adhesion. With the guest in the lowest form that counted on either face, r²SCAN (in some cases r²SCAN+rVV10) had the right sign in 12 of 13 cases where it lowers a measured adhesion, and in 6 of 11 where it raises one (3 of 11 before we found values on oxides' faces unsound, and stopped counting them). With the guest kept on the wire's face those were 9 of 13 and 9 of 11. Most of the measurements are loose, and a bare face can be far more reactive than a real one."], "members": [{"member": "H", "r²SCAN": 0.49, "PBEsol": 0.78, "RPBE": 0.51}, {"member": "B", "r²SCAN": 3.46, "PBEsol": 3.72, "RPBE": 3.4}, {"member": "C", "r²SCAN": 2.79, "PBEsol": 2.9, "RPBE": 2.76}, {"member": "N", "r²SCAN": 3.05, "PBEsol": 3.07, "RPBE": 2.74}, {"member": "O", "r²SCAN": -0.04, "PBEsol": 0.36, "RPBE": -0.36}, {"member": "F", "note": "In RPBE, at the interface, there's no value. Another form or spin state lies over 0.05 eV below r²SCAN's lowest there, in that method.", "r²SCAN": -1.62, "PBEsol": -1.49}, {"member": "Mg", "r²SCAN": 1.16, "PBEsol": 1.11, "RPBE": 1.22}, {"member": "Al", "r²SCAN": 2.12, "PBEsol": 2.08, "RPBE": 2.14}, {"member": "Si", "r²SCAN": 2.23, "PBEsol": 2.37, "RPBE": 2.14}, {"member": "P", "note": "In PBEsol, at the interface, there's no value. Another form or spin state lies over 0.05 eV below r²SCAN's lowest there, in that method.", "r²SCAN": 1.82, "RPBE": 1.76}, {"member": "S", "r²SCAN": 0.27, "PBEsol": 0.83, "RPBE": 0.16}, {"member": "Cl", "note": "A form on the faces that relaxed about 0.4 eV lower isn't counted, since in it the guest and another defect lie apart.", "r²SCAN": -3.02, "PBEsol": -2.37, "RPBE": -3.07}, {"member": "Ti", "r²SCAN": 3.38, "PBEsol": 3.61, "RPBE": 3.41}, {"member": "Cu", "r²SCAN": 3.15, "PBEsol": 3.2, "RPBE": 2.67}, {"member": "Zn", "r²SCAN": 2.01, "PBEsol": 2.09, "RPBE": 1.41}, {"member": "Mo", "r²SCAN": 4.49, "PBEsol": 4.86, "RPBE": 4.45}, {"member": "Ru", "note": "In PBEsol, at the interface, there's no value. Another form or spin state lies over 0.05 eV below r²SCAN's lowest there, in that method.", "r²SCAN": 3.95, "RPBE": 3.72}, {"member": "Sn", "r²SCAN": 0.66, "PBEsol": 0.78, "RPBE": 0.67}, {"member": "Ta", "r²SCAN": 4.74, "PBEsol": 4.93, "RPBE": 4.61}], "agreement": {"margin": 0.05, "all methods": {"on_each_member's_sign": {"agree": 18, "disagree": 1}, "on_each_pair's_order": {"agree": 159, "disagree": 3, "too_close_to_tell": 7}}, "RPBE against r²SCAN": {"on_each_member's_sign": {"agree": 17, "disagree": 0, "too_close_to_tell": 1}, "on_each_pair's_order": {"agree": 147, "disagree": 3, "too_close_to_tell": 3}, "mean_difference": -0.132, "mean_absolute_difference_as_percent_of_the_mean_size": 6.2, "mean_absolute_difference_in_changes_between_members_as_percent_of_their_mean_size": 9.2}, "PBEsol against r²SCAN": {"on_each_member's_sign": {"agree": 16, "disagree": 0, "too_close_to_tell": 1}, "on_each_pair's_order": {"agree": 132, "disagree": 0, "too_close_to_tell": 4}, "mean_difference": 0.206, "mean_absolute_difference_as_percent_of_the_mean_size": 9.5, "mean_absolute_difference_in_changes_between_members_as_percent_of_their_mean_size": 9.4}}}]}